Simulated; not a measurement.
{"formula": "Sr2CaMg5", "space_group": "I4/mmm", "property": "orbital make-up of the electronic states", "method": {"name": "r²SCAN, with Löwdin's projections of the states", "program": "our DFT code", "known_error": "In our tests on 61 crystals, our DFT code and VASP agreed within 0.05 eV on a centre and 1 point on a share nine times in ten, but another choice of orbitals often changes a share by 10 to 60% of itself, and typically moves a centre by 0.1 eV, or by 0.3 for an early metal's d and 0.7 for a metal's p."}, "notes": ["Our DFT code projects the states on free atoms' orbitals, made orthogonal by Löwdin's method, and our own script averages over energy, so counts and shares are approximate.", "Densities of states are of both spins, and are converged to about 5%, except beside narrow peaks and in dips. Those at the Fermi level are averaged over about 0.1 eV, so beside a steep edge they take in its tail.", "The empty d shells of Sr and Ca are projected on for the shares, and not for the counts.", "The d shells of Sr and Ca are wide enough to take in part of the neighbours' states, so their weight at the Fermi level can be too high."], "caution": "Some of these results are doubtful; see the notes after them.", "structure": {"cell": {"a": 5.522, "c": 16.524}, "sites": [["Sr", "4e", 0, 0, 0.2567], ["Ca", "2a", 0, 0, 0], ["Mg", "2b", 0, 0, 0.5], ["Mg", "8g", 0, 0.5, 0.107]], "relaxed_in": "r²SCAN", "starting_structure": "a calculated one from the Alexandria database"}, "values": {"states_at_the_fermi_level_per_eV_per_atom": 0.78, "mean_states_per_eV_per_atom_in_ranges_from_the_fermi_level": {"−1.5 to 0 eV": 0.57, "−0.3 to 0 eV": 0.77, "0 to 0.3 eV": 0.76, "0 to 1.5 eV": 0.6}, "shares_at_the_fermi_level_percent": {"Sr 4d": 40, "Ca 3d": 17, "the rest": 43}, "states_at_the_fermi_level_per_eV_per_atom_of_its_element": {"Sr 4d": 1.24, "Ca 3d": 1.06}}, "ground_state": {"method": "r²SCAN", "program": "our DFT code", "energy_above_hull_meV_per_atom": 90, "magnetic_order": "none"}, "notes_on_the_results": {"notes": ["This analysis names no shell of its elements.", "Within 1.5 eV of the Fermi level the density of states, per eV and atom and averaged over about 0.1 eV, is highest (0.83) at −0.30 eV. It stays above half of that from −1.43 to +0.58 eV. Within 1.5 eV of the Fermi level it is lowest (0.40) at +0.65 eV.", "The rest of the states lies in shells that aren't named, such as most elements' outer s, or in no orbital, as between the atoms. At the Fermi level it is so large that the named shells are a poor description. Most metals' empty p shells aren't projected on, so their neighbours' counts and shares take in part of that weight."]}, "run_times": {"this_property": ["Our DFT code, r²SCAN single point with density of states (8 atoms, 7×7×7 k-mesh, 13×13×13 k-mesh for the density of states): 17 s on 16 vCPUs (AMD EPYC)."]}}